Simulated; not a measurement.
{"formula": "CaAl2Si2O8", "space_group": "P-1", "property": "effective masses", "method": {"name": "r²SCAN without spin–orbit coupling or phonons, as the bare bands' conductivity masses, averaged over each edge's carriers at 300 K", "program": "The DFT code and BoltzTraP2 26.3.1", "known_error": "We have no test on bands as narrow as its holes', whose masses depend strongly on the functional, and whose real carriers often hop as small polarons, while in our tests the electrons' masses of 12 semiconductors were 8% off HSE06's."}, "notes": ["A carrier's mass is the harmonic mean over directions.", "The distance to the next band is the least at one k-point, among the states within 0.1 eV of the edge.", "The remaining notes are on the crystal's structure and ground state.", "The gap in r²SCAN is typically 20 to 30% too narrow, by our tests."], "values": {"electron_mass_mₑ": 0.48, "electron_masses_by_direction_mₑ": {"at 17° from the normal to the ab plane": 0.47, "at 28° from a": 0.48, "at 22° from the normal to the ac plane": 0.49}, "electron_density_of_states_mass_mₑ": 0.48, "effective_density_of_conduction_states_at_300_K_per_cm3": 8.2e+18, "conduction_bottom_at": "Γ", "distance_to_the_next_conduction_band_eV": 1.56, "hole_mass_mₑ": 11, "hole_masses_by_direction_mₑ": {"at 11° from a": 4.9, "at 30° from the normal to the ab plane": 29, "at 28° from b": 46}, "hole_density_of_states_mass_mₑ": 12, "effective_density_of_valence_states_at_300_K_per_cm3": 9.8e+20, "valence_top_at": "Γ", "distance_to_the_next_valence_band_eV": 0.0}, "structure": {"cell": {"a": 8.149, "b": 8.765, "c": 9.474, "alpha": 89.68, "beta": 82.3, "gamma": 84.89}, "sites": [["Ca", "2i", 0.1892, 0.0816, 0.0767], ["Ca", "2i", 0.2677, 0.4224, 0.5], ["Al", "2i", 0.0238, 0.7778, 0.555], ["Al", "2i", 0.1114, 0.7278, 0.0475], ["Al", "2i", 0.3802, 0.4324, 0.8101], ["Al", "2i", 0.4997, 0.0598, 0.3112], ["Si", "2i", 0.0016, 0.4458, 0.2061], ["Si", "2i", 0.1064, 0.07, 0.706], ["Si", "2i", 0.4044, 0.7607, 0.4459], ["Si", "2i", 0.4762, 0.7462, 0.9544], ["O", "2i", 0.0066, 0.0651, 0.331], ["O", "2i", 0.0088, 0.7002, 0.8982], ["O", "2i", 0.026, 0.12, 0.8703], ["O", "2i", 0.0664, 0.3778, 0.3531], ["O", "2i", 0.089, 0.2071, 0.5901], ["O", "2i", 0.1337, 0.5592, 0.1377], ["O", "2i", 0.1828, 0.4658, 0.7539], ["O", "2i", 0.2282, 0.6983, 0.5108], ["O", "2i", 0.2924, 0.8255, 0.0217], ["O", "2i", 0.295, 0.0102, 0.7122], ["O", "2i", 0.3725, 0.9148, 0.3596], ["O", "2i", 0.3955, 0.2802, 0.9289], ["O", "2i", 0.4329, 0.1314, 0.1536], ["O", "2i", 0.4455, 0.5958, 0.8723], ["O", "2i", 0.4748, 0.2154, 0.4325], ["O", "2i", 0.4974, 0.3887, 0.6414]], "relaxed_in": "r²SCAN", "starting_structure": "a calculated one from the Materials Project"}, "ground_state": {"method": "r²SCAN", "program": "dft", "energy_above_hull_meV_per_atom": 4, "magnetic_order": "none"}, "run_times": {"this_property": ["r²SCAN single point with band energies, 5 runs (52 atoms, 16 k-points): from 32 s (bands at 46 k-points) to 84 s (bands at 320 k-points) on 16 vCPUs (AMD EPYC), summing to 5.7 min.", "BoltzTraP2, band interpolation and Boltzmann transport (52 atoms, 12 bands, 544 irreducible k-points): 7 s on 4 vCPUs (Intel Xeon).", "Together these used 92 vCPU-minutes."]}}